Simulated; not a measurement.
{"formula": "MgZr3Pd4", "space_group": "I4/mmm", "property": "relaxed structure and formation energy", "method": {"name": "r²SCAN", "program": "dft", "known_error": "On alloys and other crystals with few anions or none in our tests, it missed measured formation enthalpies by 0.05 eV per atom and volumes by 1.5% on average. Its competing phases and elements may have used any of our builds. Put on one zero, their energies agreed within 0.13 meV per atom in nine of ten, but about one magnetic run in fifty ended in another state."}, "notes": ["A learned potential took the relaxation's first steps, and DFT finished it. No distortion of lower symmetry was looked for, except any that an order of spins or orbitals brings, so the crystal may be unstable against one.", "The hull is built from a list of measured and predicted phases of these elements, in the same method. Most of those were relaxed by a learned potential and then loosely by DFT, which in a few left the potential's cell as it was.", "In our tests the cohesive energies of 22 transition metals missed by 0.4 eV per atom on average, and a compound carries its elements' errors in proportion.", "The states at the Fermi level are averaged over about 0.1 eV.", "A label such as Zr1 counts that element's sites, in the structure's order.", "The formation energy is relative to hcp Mg, ω-Zr (lower in r²SCAN than its usual form) and fcc Pd (ferromagnetic in r²SCAN, unlike the real metal; the moments lower that metal by about 10 meV per Pd atom).", "Our list of phases has no other structure of this formula, so none was compared."], "caution": "Some of these results are doubtful; see the notes after them.", "values": {"formation_energy_eV_per_atom": -0.625, "energy_above_hull_meV_per_atom": 65, "cohesive_energy_eV_per_atom": 5.02, "band_gap_eV": 0.0, "states_at_fermi_level_per_eV_per_atom": 0.76, "unenhanced_sommerfeld_coefficient_mJ_per_K2_per_mol_of_atoms": 1.79, "density_g_per_cm3": 8.38, "volume_Å3_per_atom": 17.91, "magnetic_order": "antiferromagnetic", "kind_of_order_is_decided_in_this_method": false, "net_moment_μB_per_formula_unit": 0.0, "dimensions_of_bonding": 3, "is_polar": false, "nearest_neighbours_Å": {"Mg–Pd": 2.79, "Zr–Pd": 2.79}, "neighbours": {"Mg": "8 Pd at 2.79 Å and 4 Zr at 3.19 Å", "Zr1": "8 Pd at 2.79 Å, 4 Mg at 3.19 Å and 2 Zr at 3.65 Å", "Zr2": "8 Pd (4 at 2.85 and 4 at 3.02 Å), 5 Zr (4 at 3.20 and 1 at 3.65 Å) and 1 Mg at 3.40 Å", "Pd": "2 Mg at 2.79 Å, 6 Zr (2 at 2.79, 2 at 2.85 and 2 at 3.02 Å) and 4 Pd at 3.19 Å"}, "lowest_mixture_of_other_formulas": [{"formula": "ZrPd", "space_group": "Cmcm", "share_of_atoms": 0.5, "formation_energy_eV_per_atom": -0.68, "structure_is_from": "the Materials Project"}, {"formula": "MgZrPd2", "space_group": "Fm-3m", "share_of_atoms": 0.5, "formation_energy_eV_per_atom": -0.7, "structure_is_from": "the Materials Project"}], "energy_above_that_mixture_meV_per_atom": 65}, "structure": {"cell": {"a": 4.507, "c": 14.111}, "sites": [["Mg", "2a", 0, 0, 0], ["Zr", "2b", 0, 0, 0.5], ["Zr", "4e", 0, 0, 0.2411], ["Pd", "8g", 0, 0.5, 0.1169]], "relaxed_in": "r²SCAN", "before_relaxation": {"source": "a calculated one from the Alexandria database", "space_group": "I4/mmm", "cell": {"a": 4.591, "c": 13.882}, "sites": [["Mg", "2a", 0, 0, 0], ["Zr", "2b", 0, 0, 0.5], ["Zr", "4e", 0, 0, 0.2414], ["Pd", "8g", 0, 0.5, 0.1196]]}}, "notes_on_the_results": {"notes": ["The magnetic order is undecided, since the lowest states are too close to rank with confidence. DFT often gives a metal weak moments that the real one lacks, so this one's may not be real."]}, "run_times": {"relaxation_and_ground_state": ["The learned potential PET-MAD, first guess at the structure, which DFT may not use (8 atoms): 18 s on 4 vCPUs (AMD EPYC).", "r²SCAN single point, 14 runs: from 7 s (8 atoms, 243 k-points, light settings) to 51 s (16 atoms, 128 k-points, spin-polarised, light settings) on 4 vCPUs (AMD EPYC), summing to 5.3 min.", "r²SCAN single point, 2 runs (16 atoms, spin-polarised): 13 s (128 k-points, light settings) and 32 s (392 k-points) on 16 vCPUs (AMD EPYC).", "r²SCAN relaxation (8 atoms, 256 k-points, 8 steps): 23 s on 4 vCPUs (AMD EPYC).", "r²SCAN relaxation, 6 runs: from 18 s (8 atoms, 256 k-points, spin-polarised, 6 steps) to 73 s (16 atoms, 392 k-points, spin-polarised, 6 steps) on 16 vCPUs (AMD EPYC), summing to 3.1 min.", "r²SCAN single point with band energies (16 atoms, 392 k-points, bands at 102 k-points, spin-polarised): 49 s on 16 vCPUs (AMD EPYC).", "Together these used 99 vCPU-minutes."]}}